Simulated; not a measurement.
{"formula": "ZnH2C4O4", "space_group": "C2/c", "property": "Seebeck coefficient against doping and temperature", "of": {"carriers": "electrons"}, "method": {"name": "Boltzmann equation at a constant relaxation time, on r²SCAN's bands with spin–orbit coupling", "program": "The DFT code and BoltzTraP2 26.3.1", "known_error": "In our only tests with gaps over 1 eV in r²SCAN, on three oxides and TiCoSb, whose gaps reach 2.2 eV, it fell short of all 14 measured coefficients, typically by a third. Our checks add no k-points between the lines that a note describes, so a value can occasionally be off by several times what they show, above all where many bands cross near an edge, as in a supercell."}, "notes": ["Each mass is that of one parabolic band with as many electrons and the same conductivity or Seebeck coefficient.", "While one sign of carrier conducts, the coefficient depends on how the relaxation time changes with energy, and not on its length. The second set of values has scattering in proportion to the density of states, which in doped crystals missed measurements by more, nearly always falling short, and sometimes had the wrong sign.", "Doping only moves the Fermi level in the static crystal's bands, which is crude at 10²¹ per cm³. Phonon drag and polarons are left out, and whether the crystal can be so doped or so heated isn't calculated.", "The remaining notes are on the crystal's structure and ground state.", "The gap in r²SCAN is typically 20 to 30% too narrow, by our tests."], "caution": "Some of these results are doubtful; see the notes after them.", "values": {"net_doping_per_cm3": [1e+18, 1e+19, 1e+20, 1e+21], "seebeck_coefficient_microvolt_per_K": {"300 K": [-716, -518, -319, -124], "600 K": [-772, -574, -375, -178], "900 K": [-800, -602, -404, -204]}, "seebeck_coefficient_with_scattering_by_density_of_states_microvolt_per_K": {"300 K": [-703, -505, -306, -110], "600 K": [-756, -558, -359, -161], "900 K": [-786, -588, -389, -190]}, "seebeck_coefficient_by_axis_microvolt_per_K": {"best conducting": {"300 K": [-716, -518, -320, -124], "600 K": [-768, -570, -371, -172], "900 K": [-794, -596, -397, -197]}, "second": {"300 K": [-708, -510, -311, -110], "600 K": [-757, -558, -360, -161], "900 K": [-784, -586, -388, -188]}, "third": {"300 K": [-839, -641, -446, -258], "600 K": [-894, -696, -496, -286], "900 K": [-885, -687, -488, -280]}}, "conductivity_over_relaxation_time_1e18_per_ohm_m_s": {"300 K": [0.0059, 0.059, 0.58, 5.4], "600 K": [0.0048, 0.048, 0.48, 4.4], "900 K": [0.004, 0.04, 0.4, 3.7]}, "conductivity_over_relaxation_time_by_axis_1e18_per_ohm_m_s": {"best conducting": {"300 K": [0.011, 0.11, 1.1, 10], "600 K": [0.009, 0.09, 0.89, 8.2], "900 K": [0.0072, 0.072, 0.72, 6.7]}, "second": {"300 K": [0.0062, 0.062, 0.62, 5.5], "600 K": [0.0046, 0.046, 0.46, 4.0], "900 K": [0.0035, 0.035, 0.35, 3.2]}, "third": {"300 K": [0.00036, 0.0036, 0.037, 0.54], "600 K": [0.00088, 0.0088, 0.09, 1.1], "900 K": [0.0012, 0.012, 0.12, 1.3]}}, "fermi_level_above_the_conduction_band_bottom_eV": {"300 K": [-0.16, -0.1, -0.04, 0.04], "600 K": [-0.37, -0.25, -0.13, 0.01], "900 K": [-0.59, -0.41, -0.23, -0.04]}, "conductivity_mass_in_electron_masses": {"300 K": [4.8, 4.8, 4.8, 5.2], "600 K": [5.8, 5.8, 5.9, 6.3], "900 K": [7.1, 7.1, 7.1, 7.6]}, "seebeck_mass_in_electron_masses": {"300 K": [5.6, 5.6, 5.5, 4.7], "600 K": [4.3, 4.3, 4.3, 3.9], "900 K": [3.6, 3.6, 3.6, 3.3]}, "highest_power_factor_over_relaxation_time_1e10_W_per_m_K2_s": {"300 K": 9.3, "600 K": 14, "900 K": 15}, "doping_at_that_power_factor_per_cm3": {"300 K": 5e+20, "600 K": 9e+20, "900 K": 1e+21}, "seebeck_coefficient_at_that_power_factor_microvolt_per_K": {"300 K": -178, "600 K": -184, "900 K": -204}, "gap_of_these_bands_eV": 3.48}, "structure": {"cell": {"a": 8.241, "b": 5.296, "c": 11.351, "beta": 104.6}, "sites": [["Zn", "4e", 0, 0.1531, 0.25], ["H", "8f", 0.0827, 0.3042, 0.031], ["C", "8f", 0.2007, 0.2109, 0.0348], ["C", "8f", 0.2486, 0.0019, 0.6216], ["O", "8f", 0.1193, 0.3775, 0.3791], ["O", "8f", 0.1569, 0.0577, 0.6922]], "relaxed_in": "r²SCAN", "starting_structure": "a measured one from the Crystallography Open Database"}, "ground_state": {"method": "r²SCAN", "program": "dft", "energy_above_hull_meV_per_atom": 189, "magnetic_order": "none"}, "notes_on_the_results": {"notes": ["The bands have a gap of 3.48 eV, against a gap of 3.48 eV without spin–orbit coupling.", "Within 0.3 eV of their bottom, the conduction bands have minima at the zone-boundary point k = (0.5, 0.5, −0.5) (2 valleys) and at a point near k = (0, 0.45, 0.39) (2 valleys, 0.15 eV higher). Here k is in the reciprocal axes of the conventional cell. Valleys with a barrier of under 15 meV between them count as one. Where two bands cross, the interpolation can make the crossing look like a valley.", "The sums count the calculated bands' states within 1.2 eV of the band edges, with BoltzTraP2's limit on the Fermi function's argument (fd._FD_XMAX) set to 60. For the second set, our script finds the mean squared velocity at each energy in bins of 0.005 meV, on up to eight randomly shifted k-meshes.", "BoltzTraP2 interpolated the bands from 303 k-points that symmetry leaves distinct, and misses further points near the edges by about 2 meV. The crystal's lattice planes lie up to 11.0 Å apart, so each k-point near a band edge was put on a line of 12 across the zone, at right angles to those planes. As a check, the sums were repeated with lines of half as many, and with a Fourier series that is smoother from one line to the next, each time with other random shifts. That changes the given tables of Seebeck coefficients and conductivities by 4% or less, with a coefficient's size taken as at least 86 μV/K and at most 500.", "The values without an axis are for grains of all orientations side by side. In so low a symmetry the axes are the conductivity's principal ones, which are found anew at each doping and temperature. It can conduct under 5% as well along the third as it does at best, so the coefficient there is of little use.", "The highest power factor is sought among the dopings of 10¹⁷ to 10²¹ per cm³ that give the coefficient the carriers' own sign, and leave the Fermi level within 0.5 eV of the gap. At 900 K it is still rising at one of those limits."]}, "run_times": {"this_property": ["r²SCAN+SOC single point with band energies, 2 runs (22 atoms, 36 k-points): 16 s (bands at 53 k-points) and 22 s (bands at 64 k-points) on 16 vCPUs (AMD EPYC).", "r²SCAN+SOC single point with band energies (22 atoms, 36 k-points, bands at 228 k-points): 1.9 min on 16 vCPUs (Intel Xeon).", "BoltzTraP2, band interpolation and Boltzmann transport, 3 runs (22 atoms, 13 bands): from 19 s (156 irreducible k-points) to 23 s (303 irreducible k-points) on 4 vCPUs (Intel Xeon), summing to 62 s.", "BoltzTraP2, band interpolation and search for valleys (22 atoms, 13 bands, 81 irreducible k-points): 2 s on 4 vCPUs (Intel Xeon).", "Together these used 45 vCPU-minutes."]}}